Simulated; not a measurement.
{"formula": "Hf2ZrNi2Pd2Sb4", "space_group": "Pm", "property": "band gap", "method": {"name": "HSE06, without phonons or spin–orbit coupling, but for the values that name the coupling", "program": "dft", "known_error": "In our tests HSE06 closed several narrow gaps, of up to 0.3 eV, and an optical one of 0.75 eV. A zero can also be false where the real crystal has a lower symmetry."}, "values": {"band_gap_eV": 0.0, "band_gap_with_spin_orbit_eV": 0.0}, "structure": {"cell": {"a": 6.9, "b": 4.128, "c": 7.653, "beta": 90.14}, "sites": [["Hf", "1a", 0, 0, 0], ["Hf", "1b", 0.4585, 0.5, 0.5005], ["Zr", "1a", 0.526, 0, 0.085], ["Ni", "1a", 0.596, 0, 0.7322], ["Ni", "1b", 0.3832, 0.5, 0.8486], ["Pd", "1a", 0.1381, 0, 0.3623], ["Pd", "1b", 0.8316, 0.5, 0.2207], ["Sb", "1a", 0.2232, 0, 0.6961], ["Sb", "1a", 0.7455, 0, 0.4274], ["Sb", "1b", 0.2426, 0.5, 0.1631], ["Sb", "1b", 0.752, 0.5, 0.8639]], "relaxed_in": "r²SCAN", "starting_structure": "a calculated one from the Open Quantum Materials Database"}, "ground_state": {"method": "r²SCAN", "program": "dft", "energy_above_hull_meV_per_atom": 130, "band_gap_eV": 0.0, "band_gap_with_spin_orbit_eV": 0.0, "magnetic_order": "none"}, "notes_on_the_results": {"notes": ["The valence and conduction bands overlap, by at least 0.42 eV.", "When HSE06 is made self-consistent with spin–orbit coupling, any gap is still under 0.05 eV."]}, "run_times": {"this_property": ["HSE06 single point with band energies (11 atoms, 72 k-points, bands at 7 k-points): 57 s on 16 vCPUs (AMD EPYC).", "HSE06+SOC single point with band energies (11 atoms, 72 k-points, bands at 3 k-points): 5.2 min on 32 vCPUs (AMD EPYC).", "Together these used 3.0 vCPU-hours."]}}